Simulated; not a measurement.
{"formula": "Ba5Ga5Si", "space_group": "P-6m2", "property": "orbital make-up of the electronic states", "method": {"name": "r²SCAN, with Löwdin's projections of the states", "program": "our DFT code", "known_error": "In our tests on 61 crystals, our DFT code and VASP agreed within 0.05 eV on a centre and 1 point on a share nine times in ten, but another choice of orbitals often changes a share by 10 to 60% of itself, and typically moves a centre by 0.1 eV, or by 0.3 for an early metal's d and 0.7 for a metal's p."}, "notes": ["Our DFT code projects the states on free atoms' orbitals, made orthogonal by Löwdin's method, and our own script averages over energy, so counts and shares are approximate.", "A shell's centre is the mean energy of the middle 80% of its filled states, over all its element's atoms, and its marks are the means around their 10% and 90% points. Its count includes its share of the bonds, so a formally empty shell has one too.", "Energies are from the Fermi level, and states are counted down to −17 eV. A shell may have gaps between its marks, so its centre is a mean and needn't be a level. Weight in a distant band can pull a mark far out, and the centre too.", "Densities of states are of both spins, and are converged to about 5%, except beside narrow peaks and in dips. Those at the Fermi level are averaged over about 0.1 eV, so beside a steep edge they take in its tail.", "The rest of the states lies in shells that aren't named, such as most elements' outer s, or in no orbital, as between the atoms. Most metals' empty p shells aren't projected on, so their neighbours' counts and shares take in part of that weight.", "The empty d shell of Ba is projected on for the shares, and not for the counts.", "The d shell of Ba is wide enough to take in part of the neighbours' states, so its weight at the Fermi level can be too high.", "These states are calculated without spin–orbit coupling, which would split Ba 5p."], "values": {"filled_shells": {"Ba 5p": {"electrons_per_atom": 5.9, "centre_eV": -14.18, "lower_mark_eV": -14.9, "upper_mark_eV": -13.7}, "Ga 4s": {"electrons_per_atom": 1.2, "centre_eV": -6.01, "lower_mark_eV": -9.0, "upper_mark_eV": -2.7}, "Ga 4p": {"electrons_per_atom": 2.6, "centre_eV": -2.5, "lower_mark_eV": -8.4, "upper_mark_eV": -0.5}, "Si 3p": {"electrons_per_atom": 4.2, "centre_eV": -0.96, "lower_mark_eV": -1.6, "upper_mark_eV": -0.5}}, "states_at_the_fermi_level_per_eV_per_atom": 0.44, "mean_states_per_eV_per_atom_in_ranges_from_the_fermi_level": {"−1.5 to 0 eV": 0.71, "−0.3 to 0 eV": 0.44, "0 to 0.3 eV": 0.27, "0 to 1.5 eV": 0.55}, "shares_at_the_fermi_level_percent": {"Ga 4p": 45, "Ba 5d": 41, "Si 3p": 7, "Ga 4s": 2, "the rest": 6}, "states_at_the_fermi_level_per_eV_per_atom_of_its_element": {"Ba 5d": 0.4, "Ga 4s": 0.019, "Ga 4p": 0.43, "Si 3p": 0.32}}, "structure": {"cell": {"a": 5.991, "c": 10.666}, "sites": [["Ba", "1a", 0, 0, 0], ["Ba", "2h", "1/3", "2/3", 0.3249], ["Ba", "2i", "2/3", "1/3", 0.2021], ["Ga", "2g", 0, 0, 0.3324], ["Ga", "3k", 0.8138, 0.1862, 0.5], ["Si", "1c", "1/3", "2/3", 0]], "relaxed_in": "r²SCAN", "starting_structure": "a calculated one from the Alexandria database"}, "ground_state": {"method": "r²SCAN", "program": "our DFT code", "energy_above_hull_meV_per_atom": 26, "magnetic_order": "none"}, "notes_on_the_results": {"notes": ["Within 1.5 eV of the Fermi level the density of states, per eV and atom and averaged over about 0.1 eV, is highest (1.04) at −1.15 eV. It stays above half of that from −1.53 to −0.48 eV, which reaches beyond those 1.5 eV. Within 1.5 eV of the Fermi level it is lowest (0.17) at +0.35 eV."]}, "run_times": {"this_property": ["Our DFT code, r²SCAN single point with density of states, 2 runs (11 atoms, 196 k-points, 1,183-point k-mesh for the density of states): 30 to 36 s each on 16 vCPUs (AMD EPYC).", "Of these, the runs added for the analysis of the shells (methods run: r²SCAN) used 8.0 vCPU-minutes.", "Of these, the runs added for the analysis of the Fermi level (methods run: r²SCAN) used 9.6 vCPU-minutes.", "A calculation may also rest on runs that weren't added for it."]}}